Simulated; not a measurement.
{"formula": "Mo5O12F3", "space_group": "P1", "property": "altermagnetism and spin splitting", "method": {"name": "r²SCAN+U (U = 2.7 eV on Mo)", "program": "dft", "known_error": "Its classing of a given order agreed with a second analysis for all 137 antiferromagnets in our tests, so it is as sure as the calculated order and structure."}, "notes": ["In the calculated order, spins are parallel out to 3.77 Å, and opposed in all of the Mo1–Mo3 pairs at 3.83 Å and in all of the Mo3–Mo5 pairs at 4.16 Å. An element's sites are numbered as they come in the structure. The real crystal's pattern can be another.", "The remaining notes are on the crystal's structure and ground state.", "The gap in r²SCAN+U may be too narrow, but a U on Mo or W can also open a gap in a crystal that is really a metal.", "r²SCAN+U can choose the wrong magnetic order, or give one to a crystal that really has none.", "A U can give moments to a compound with one d electron that really has none, as it does the metal SrVO₃, and VO₂, whose ions really pair."], "values": {"is_altermagnet": false, "largest_spin_moment_within_a_sphere_μB": 0.63}, "structure": {"cell": {"a": 5.524, "b": 6.68, "c": 8.439, "alpha": 76.7, "beta": 71.12, "gamma": 89.65}, "sites": [["Mo", "1a", 0, 0, 0], ["Mo", "1a", 0.1124, 0.8058, 0.5985], ["Mo", "1a", 0.4208, 0.6283, 0.1909], ["Mo", "1a", 0.5287, 0.4202, 0.7947], ["Mo", "1a", 0.7677, 0.2216, 0.3913], ["O", "1a", 0.0782, 0.9111, 0.7884], ["O", "1a", 0.1664, 0.8147, 0.0951], ["O", "1a", 0.2747, 0.7175, 0.3981], ["O", "1a", 0.281, 0.2125, 0.8922], ["O", "1a", 0.3677, 0.6072, 0.6961], ["O", "1a", 0.4774, 0.5112, 0.9924], ["O", "1a", 0.5896, 0.4313, 0.2904], ["O", "1a", 0.6697, 0.8264, 0.0884], ["O", "1a", 0.6823, 0.3137, 0.595], ["O", "1a", 0.8662, 0.6075, 0.6962], ["O", "1a", 0.8755, 0.1212, 0.1962], ["O", "1a", 0.9542, 0.0012, 0.4998], ["F", "1a", 0.0882, 0.4192, 0.2944], ["F", "1a", 0.4575, 0.024, 0.4909], ["F", "1a", 0.784, 0.2138, 0.8937]], "relaxed_in": "r²SCAN+U (U = 2.7 eV on Mo)", "starting_structure": "a calculated one from the Alexandria database"}, "ground_state": {"method": "r²SCAN+U", "program": "dft", "energy_above_hull_meV_per_atom": 4, "magnetic_order": "antiferromagnetic"}, "notes_on_the_results": {"notes": ["It isn't an altermagnet, since a translation takes one spin's atoms to the other's, which makes the two spins' bands the same at every k-point. None of the orders that were searched is one."]}}